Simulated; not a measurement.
{"formula": "CsSc(HPO4)2", "space_group": "P2_1/c", "property": "relaxed structure and formation energy", "method": {"name": "r²SCAN", "program": "dft", "known_error": "On oxides and halides in our tests, it missed measured formation enthalpies by 0.07 eV per atom and volumes by 1% on average. Its competing phases and elements may have used any of our builds. Put on one zero, their energies agreed within 0.13 meV per atom in nine of ten, but about one magnetic run in fifty ended in another state."}, "notes": ["The hull is built from a list of measured and predicted phases of these elements, in the same method. Most of those were relaxed by a learned potential and then loosely by DFT, which in a few left the potential's cell as it was.", "In our tests the cohesive energies of 22 transition metals missed by 0.4 eV per atom on average, and a compound carries its elements' errors in proportion.", "A label such as H1 counts that element's sites, in the structure's order.", "Our list of phases has no other structure of this formula, so none was compared.", "The gap in r²SCAN is typically 20 to 30% too narrow, by our tests."], "structure": {"cell": {"a": 5.375, "b": 9.2, "c": 14.684, "beta": 94.25}, "sites": [["Cs", "4e", 0.2355, 0.0032, 0.3899], ["Sc", "4e", 0.2503, 0.0362, 0.8487], ["H", "4e", 0.2403, 0.7061, 0.5449], ["H", "4e", 0.3326, 0.1979, 0.6714], ["P", "4e", 0.2191, 0.1522, 0.0611], ["P", "4e", 0.2714, 0.7453, 0.191], ["O", "4e", 0.0501, 0.6152, 0.4201], ["O", "4e", 0.064, 0.6489, 0.7091], ["O", "4e", 0.2378, 0.5966, 0.2331], ["O", "4e", 0.2438, 0.1758, 0.9599], ["O", "4e", 0.2595, 0.7084, 0.0839], ["O", "4e", 0.2803, 0.1915, 0.6053], ["O", "4e", 0.4063, 0.0443, 0.1036], ["O", "4e", 0.4694, 0.193, 0.7805]], "relaxed_in": "r²SCAN", "before_relaxation": {"source": "a measured one from the Crystallography Open Database", "space_group": "P2_1/c", "cell": {"a": 5.364, "b": 9.16, "c": 14.705, "beta": 93.73}, "sites": [["Cs", "4e", 0.2345, 0.001, 0.3904], ["Sc", "4e", 0.25, 0.0363, 0.8485], ["H", "4e", 0.252, 0.728, 0.559], ["H", "4e", 0.313, 0.195, 0.655], ["P", "4e", 0.2216, 0.1534, 0.0616], ["P", "4e", 0.2703, 0.7438, 0.1909], ["O", "4e", 0.0459, 0.6157, 0.4179], ["O", "4e", 0.0598, 0.6518, 0.7088], ["O", "4e", 0.2386, 0.5949, 0.2328], ["O", "4e", 0.2458, 0.1754, 0.9606], ["O", "4e", 0.2618, 0.7074, 0.0846], ["O", "4e", 0.2803, 0.1894, 0.6041], ["O", "4e", 0.41, 0.0469, 0.1035], ["O", "4e", 0.4729, 0.192, 0.7811]]}}, "values": {"formation_energy_eV_per_atom": -2.492, "energy_above_hull_meV_per_atom": 0, "cohesive_energy_eV_per_atom": 5.27, "band_gap_eV": 5.61, "gap_is_direct": true, "least_direct_gap_eV": 5.61, "density_g_per_cm3": 3.39, "volume_Å3_per_atom": 12.93, "magnetic_order": "none", "dimensions_of_bonding": 3, "is_polar": false, "nearest_neighbours_Å": {"H–O": 0.97, "P–O": 1.51, "Sc–O": 2.06, "Cs–O": 3.08}, "neighbours": {"Cs": "14 O at 3.08 to 3.82 Å [2 more O at 4.39 Å]", "Sc": "6 O at 2.06 to 2.16 Å [ScO₆ octahedron, angles 84 to 96°]", "H1": "1 O at 0.97 Å, facing 1 O at 2.20 Å (O–H···O 145°)", "H2": "1 O at 0.99 Å, facing 1 O at 1.71 Å (O–H···O 170°)", "P1 and P2": "4 O at 1.51 to 1.61 Å", "O1": "1 P at 1.53 Å, 1 Sc at 2.09 Å (P–O–Sc 140°) and 1 Cs at 3.74 Å", "O2 and O4": "1 P at 1.52 Å, 1 Sc at 2.08 to 2.11 Å (P–O–Sc 133 to 145°) and 1 Cs at 3.08 to 3.13 Å", "O3": "1 P at 1.52 Å, 1 Sc at 2.09 Å (P–O–Sc 149°) and 2 Cs at 3.13 and 3.57 Å", "O5 and O6": "1 H at 0.97 to 0.99 Å, 1 P at 1.60 to 1.61 Å and 3 Cs at 3.16 to 3.60 Å", "O7": "1 P at 1.51 Å and 1 Sc at 2.06 Å (P–O–Sc 158°)", "O8": "1 P at 1.53 Å, 1 Sc at 2.16 Å (P–O–Sc 130°) and 2 Cs at 3.50 and 3.55 Å"}, "shortest_distances_of_other_pairs_Å": {"Cs–P": 3.65}, "lowest_mixture_of_other_formulas": [{"formula": "CsScP2O7", "space_group": "P2_1/c", "share_of_atoms": 0.786, "formation_energy_eV_per_atom": -2.884, "structure_is_by_analogy": true}, {"formula": "H2O", "space_group": "Cmc2_1", "share_of_atoms": 0.214, "formation_energy_eV_per_atom": -1.045, "structure_is_from": "the Materials Project"}], "energy_above_that_mixture_meV_per_atom": -2}, "measured": ["Measured at 295 K: a = 5.364 Å, b = 9.160 Å, c = 14.705 Å and β = 93.73° (Menezes et al., Zeitschrift für Kristallographie - New Crystal Structures 223, 321, 2008; COD 8102992). The relaxed volume is 0.4% larger. In the measured cell, the relaxed fractional coordinates put every atom but H within 0.04 Å of its measured place, and every H within 0.30 Å. A measured place of H is often rough, above all where it was found with X-rays, which hardly see H and put it too near the atom that it is bonded to.", "Measured: volume 12.88 Å³/atom (295 K, diffraction)."], "notes_on_the_results": {"notes": ["DFT reaches this structure both by itself and after a learned potential has taken the relaxation's first steps. No distortion of lower symmetry was looked for, except any that an order of spins or orbitals brings, so the crystal may be unstable against one.", "Through its 6 O, Sc shares corners with 6 P. Through its 4 O, each P shares corners with 3 Sc. That count leaves out Cs.", "The formation energy is relative to bcc Cs, hcp Sc (ferromagnetic in r²SCAN, unlike the real metal; the moments lower that metal by about 40 meV per Sc atom), H₂ molecules, black P (measured enthalpies usually start from red P or else from white P, which lies higher) and O₂ molecules.", "The relaxed crystal is itself among the listed phases, one from the Materials Project, and the Materials Project or the COD lists a sample in its space group.", "No moments survive from a start with parallel spins.", "The band gap is direct, at Γ."]}, "run_times": {"relaxation_and_ground_state": ["The learned potential PET-MAD, first guess at the structure, which DFT may not use (56 atoms): 29 s on 4 vCPUs (AMD EPYC).", "r²SCAN single point, 3 runs (56 atoms): from 14 s to 23 s (both of those: 16 k-points, spin-polarised) on 16 vCPUs (AMD EPYC), summing to 56 s.", "r²SCAN relaxation, 2 runs (56 atoms): 19 s (12 k-points, 8 steps) and 23 s (16 k-points, 7 steps) on 16 vCPUs (AMD EPYC).", "r²SCAN single point with band energies, 2 runs (56 atoms, 16 k-points): 12 s (bands at 5 k-points) and 36 s (bands at 62 k-points) on 16 vCPUs (AMD EPYC).", "Together these used 41 vCPU-minutes."]}}